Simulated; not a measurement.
{"formula": "Pt2Zn3", "space_group": "Fdd2", "property": "optical response and colour of a metal", "method": {"name": "r²SCAN", "program": "dft", "known_error": "In our tests on 21 metals, its reflectance near 633 nm missed the measured one by 4 percentage points in the median, but by 19 to 28 in copper, TiN and AuAl₂, and in an earlier test by 38 in VN."}, "notes": ["The spectrum is that of independent particles, without local fields or spin–orbit coupling. The free electrons' damping isn't calculated, but taken as 0.1 eV. The transitions between bands are smeared by 0.1 eV, and their lifetimes, which would smooth peaks and dips, are left out.", "A reflectance is a flat surface's at normal incidence, and the colour is that of its mirror reflection in daylight. They and ε are means over polarisations. The film is free-standing and has that mean ε, and the sunlight is AM1.5G. The sphere is far smaller than the wavelength, and a value for a range is a mean over photon energy. The dip is the lowest clear local minimum from 390 to 750 nm, and its place is only rough.", "The lowest plasmon is taken as the first energy at which ε₁ rises through zero with an ε₂ under 2, or under 5 if that zero is sharp. The strongest peak of energy loss can lie far higher. Over 8 eV ε₁ often grazes zero, so the plasmon can be many eV wide, and another zero could have counted. Its energy hasn't been tested against measurement."], "structure": {"cell": {"a": 8.663, "b": 12.888, "c": 5.118}, "sites": [["Pt", "16b", 0.0248, 0.1997, 0], ["Zn", "8a", 0, 0, 0.0651], ["Zn", "16b", 0.0445, 0.1024, 0.5498]], "relaxed_in": "r²SCAN", "starting_structure": "a calculated one from the Alexandria database"}, "values": {"unscreened_plasma_energy_of_free_electrons_eV": 5.31, "least_unscreened_plasma_energy_over_polarisations_eV": 4.84, "polarisation_of_plasmon_and_onset": "along b", "lowest_plasmon_eV": 13.67, "interband_onset_eV": null, "reflectance_percent": {"450 nm": 45, "550 nm": 51, "633 nm": 57, "650 nm": 57}, "permittivity_at_633_nm": {"ε1": -3.7, "ε2": 16}, "dip_in_reflectance": {"wavelength_nm": 480, "reflectance_percent": 44}, "interband_ε2": {"0.5 eV": 60, "0.75 eV": 39, "1 eV": 34, "1.25 eV": 24, "1.5 eV": 18, "2 eV": 15, "3 eV": 14, "5 eV": 8.5}, "plasmonic_quality_−ε1/ε2_at_633_nm": 0.24, "colour_CIELAB": {"L*": 77, "a*": 4, "b*": 6, "C*": 8}, "sunlight_absorbed_by_an_opaque_piece_percent": 39, "daylight_through_a_10_nm_film_percent": 32, "width_of_hyperbolic_range_eV": 0.0, "absorption_of_a_small_sphere_in_water_um2_per_um3": {"400 to 700 nm": 18, "700 to 1350 nm": 5.8}, "mean_interband_ε2_from_800_to_2500_nm": 33}, "ground_state": {"method": "r²SCAN", "program": "dft", "energy_above_hull_meV_per_atom": 68, "magnetic_order": "none"}, "notes_on_the_results": {"notes": ["The free electrons' plasma energy is 5.31 eV (5.1 along a, 6.0 along b and 4.8 along c). The plasmon is given for light polarised along b, where the crystal conducts best. That polarisation's ε₁ first rises through zero at 2.32 eV, but with an ε₂ of 10 that is too damped to count as a plasmon. The lowest zero that is sharp, or has little loss, is the plasmon at 13.67 eV.", "Up to 8 eV, the mean ε₂ of the transitions between bands has a local peak of 15 at 2.9 eV. For light polarised along b, the ε₂ of the transitions between bands is already over 1 at 0.3 eV, the lowest energy that is looked at, so no onset is given. A clear window, in which it stays under 1 just above the plasmon, is looked for only where the plasmon lies under 5 eV.", "At 633 nm, by axis, ε is −10 + 16i along a, −5.1 + 12i along b and 4.5 + 19i along c. Depending on the polarisation, it reflects 66% along a, 56% along b and 49% along c, a contrast of 17 points.", "The absorption of a small sphere of it in water has no strong, clear peak between 0.5 and 5 eV, but rises to 57 μm² per μm³ by 5 eV. The sphere's plasmon needs ε₁ near −3.5 and a small ε₂.", "From 1.43 eV to 3.70 eV, ε₁ is negative for one polarisation and positive for another, and that is the widest of several such stretches. But to count as hyperbolic it has to be larger in size than ε₂ in both, and no such range is 0.05 eV wide. Within that stretch it comes nearest at 1.72 eV, where ε is −12 + 21i along a, −7.7 + 14i along b and 5.5 + 16i along c.", "The remaining notes are on the crystal's structure and ground state.", "Another structure of this formula, one from Alexandria in space group C2/m, lies 6 meV per atom below the crystal."]}, "run_times": {"this_property": ["r²SCAN single point with independent-particle optics (10 atoms, 448 k-points, 112-point k-mesh for the optics, 139 bands, k·p interpolation between the k-points): 3.4 min on 4 vCPUs (Intel Xeon)."]}}